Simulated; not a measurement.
{"formula": "AgNiRuF6", "space_group": "P-31c", "property": "electric field gradients and quadrupole couplings", "method": {"name": "r²SCAN+U (U = 2.4 eV on Ni)", "program": "our DFT code", "known_error": "In our tests on 74 crystals, none a known magnet or with a U, 83 quadrupole couplings lay typically 10% from the measured ones, but small ones can be far off, and in four salts with nearly degenerate d orbitals Fe's Mössbauer splittings were mostly 1.6 to 3 times too large."}, "notes": ["The gradients are for atoms at rest. Vzz is the tensor's principal value of largest size. A coupling is the size of eQVzz/h, for the isotope's tabulated quadrupole moment Q (Stone, IAEA, INDC(NDS)-0833, 2021).", "The gradient at Ni is less sure than the known error says. In our repeats of gradients over 0.3 × 10²¹ V/m² that passed our other checks, our DFT code's and VASP's sizes differed by over a quarter at 17 of 48 sites of Ni and 12 of 44 of Ir, against 4% of all others.", "The gradients are those of the magnetic state, whose order, uneven filling of the orbitals or slight distortion can give a site a gradient or an asymmetry that the structure's symmetry forbids. Where it makes a site's atoms differ, the largest is given. An NQR line leaves out the hyperfine field of that order, which would split it.", "The remaining notes are on the crystal's structure and ground state.", "r²SCAN+U can choose the wrong magnetic order, or give one to a crystal that really has none."], "caution": "Some of these results are doubtful; see the notes after them.", "values": {"sites": {"Ag": {"Vzz_1e21_V_per_m2": -2.98, "asymmetry": 0.0}, "Ni": {"Vzz_1e21_V_per_m2": 0.31, "asymmetry": 0.0, "Vzz_axis": "along c", "isotope": "61Ni", "quadrupole_coupling_size_MHz": 1.2, "highest_NQR_line_MHz": 0.601}, "Ru": {"Vzz_1e21_V_per_m2": 18.2, "asymmetry": 0.0, "isotope": "101Ru", "quadrupole_coupling_size_MHz": 202, "highest_NQR_line_MHz": 60.6}, "F": {"Vzz_1e21_V_per_m2": -10.3, "asymmetry": 0.86}}}, "structure": {"cell": {"a": 5.315, "c": 10.381}, "sites": [["Ag", "2b", 0, 0, 0], ["Ni", "2c", "1/3", "2/3", 0.25], ["Ru", "2d", "2/3", "1/3", 0.25], ["F", "12i", 0.0012, 0.3558, 0.6485]], "relaxed_in": "r²SCAN+U (U = 2.4 eV on Ni)", "starting_structure": "a calculated one from the Alexandria database"}, "ground_state": {"method": "r²SCAN+U", "program": "our DFT code", "energy_above_hull_meV_per_atom": 56, "magnetic_order": "ferromagnetic", "kind_of_order_is_decided_in_this_method": false}, "notes_on_the_results": {"notes": ["By Löwdin's projections, Ni's d orbitals hold 8.19 electrons, and dxy + dx²−y² − (dxz + dyz)/2 − dz² is −0.05, with z along the axis of Vzz. These counts move charge from anions to cations, so they compare only between sites with like neighbours, and to about 0.03 electron. A positive imbalance makes Vzz more positive, but uneven p orbitals, which aren't counted, often outweigh it.", "Where the asymmetry is near 1, Vzz's sign and axis say little.", "The remaining notes are on the crystal's structure and ground state.", "The magnetic order is undecided, since the lowest states are too close to rank with confidence.", "The gap depends on the order: in r²SCAN+U and on the same k-points, another state, with opposed spins and no net moment, has a gap that is 0.06 eV wider.", "The crystal has moments on Ru, which has no U, and in our tests on such compounds the gap in r²SCAN+U was typically a third of HSE06's.", "The ground state leaves out spin–orbit coupling, which is strong on Ru, and can change or remove the moments, and with them the order and any gap."]}, "run_times": {"this_property": ["Our DFT code, r²SCAN+U single point with electric field gradients (18 atoms, 196 k-points, spin-polarised): 20 s on 16 vCPUs (AMD EPYC).", "Our DFT code, r²SCAN+U single point (18 atoms, 196 k-points, spin-polarised): 21 s on 16 vCPUs (AMD EPYC).", "Together these used 11 vCPU-minutes."]}}